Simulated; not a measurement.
{"formula": "CaCuBi", "space_group": "P6_3/mmc", "property": "electric field gradients and quadrupole couplings", "method": {"name": "r²SCAN+rVV10", "program": "dft", "known_error": "In our tests on 74 crystals, 83 quadrupole couplings of various elements lay typically 10% from the measured ones, and within 25% four times in five, though small ones can be far off."}, "notes": ["The gradients are for atoms at rest. Vzz is the tensor's principal value of largest size. A coupling is the size of eQVzz/h, for the isotope's tabulated quadrupole moment Q (Stone, IAEA, INDC(NDS)-0833, 2021, and for Bi arXiv:2503.19488). The gradients are calculated with harder PAW data than usual, which can change the gradients at elements other than Bi by about a tenth.", "Spin–orbit coupling is left out, which can move the gradients at and beside Bi. In our tests it moved some heavy elements' by next to nothing, and Bi's in Bi₂Se₃ by over half."], "caution": "Some of these results are doubtful; see the notes after them.", "values": {"sites": {"Ca": {"Vzz_1e21_V_per_m2": 0.02}, "Cu": {"Vzz_1e21_V_per_m2": 5.64, "asymmetry": 0.0, "isotope": "63Cu", "quadrupole_coupling_size_MHz": 30.0, "highest_NQR_line_MHz": 15.0}, "Bi": {"Vzz_1e21_V_per_m2": -14.4, "asymmetry": 0.0, "Vzz_axis": "along c", "isotope": "209Bi", "quadrupole_coupling_size_MHz": 147, "highest_NQR_line_MHz": 24.5}}}, "structure": {"cell": {"a": 4.537, "c": 8.201}, "sites": [["Ca", "2a", 0, 0, 0], ["Cu", "2c", "1/3", "2/3", 0.25], ["Bi", "2d", "1/3", "2/3", 0.75]], "relaxed_in": "r²SCAN+rVV10", "starting_structure": "a calculated one from the Materials Project"}, "ground_state": {"method": "r²SCAN+rVV10", "program": "dft", "energy_above_hull_meV_per_atom": 53, "magnetic_order": "none"}, "notes_on_the_results": {"notes": ["By Löwdin's projections, Bi's p orbital along the axis of Vzz holds 1.49 electrons, and the two across it 1.37 each on average. These counts move charge from anions to cations, so they compare only between sites with like neighbours, and to about 0.03 electron. In our tests an imbalance of under 0.2 electron followed the gradient poorly.", "At Ca and Cu, a coarser mesh of k-points may change the gradient by up to a quarter, or by 0.04 × 10²¹ V/m² where it is small.", "At Ca the asymmetry comes out as 0.00, and 43Ca's coupling and highest NQR line as 0.022 and 0.005 MHz. Only Vzz is given as a value, and it shows only that the gradient is near zero, since in a metal so small a one may be mostly the k-mesh's noise.", "The remaining notes are on the crystal's structure and ground state.", "The ground state's bands, in r²SCAN+rVV10, touch or overlap only slightly, and that functional can close a real gap.", "Spin–orbit coupling takes the ground state's density of states at the Fermi level from 0.03 to 0.06 per eV per atom."]}, "run_times": {"this_property": ["r²SCAN+rVV10 single point with electric field gradients (6 atoms, 3,240 k-points, 800 eV cutoff): 18 s on 16 vCPUs (AMD EPYC).", "r²SCAN+rVV10 single point with electric field gradients (6 atoms, 1,568 k-points, 800 eV cutoff): 42 s on 4 vCPUs (AMD EPYC).", "r²SCAN+rVV10 single point (6 atoms, 726 k-points): 15 s on 4 vCPUs (AMD EPYC).", "Together these used 8.6 vCPU-minutes."]}}